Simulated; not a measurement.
{"material": "amorphous SiO₂/largely crystalline HfO₂ with an oxide layer of 50% Mg and 50% Zr", "family": "dipole layers between amorphous silica and largely crystalline hafnia", "design": {"dopant": "Zr", "codopant": "Mg", "share": 50}, "added_cations_1e14_per_cm2": {"Mg": 3.63, "Zr": 3.63}, "method": "Learned potentials made this structure. NEP89 quenched the two films, and PET-MAD relaxed them, and then, with every mass set to 25 u, melted the middle of the stack at 5000 K, held it at 3200 K for 4.5 ps, cooled it to 1400 K in 9 ps and then to 100 K, and relaxed it. r²SCAN at 500 eV (PAW, Γ point, dipole correction) then relaxed it for up to 12 steps, towards 0.12 eV/Å. Atoms tagged 0 stayed where the potentials put them, and those tagged 2 moved as one body. The undoped stacks' and crystalline oxides' values were calculated beforehand in the DFT code, with the same PAW files. A threshold shift is the vacuum step of a blank, which is the same stack with a layer of HfO₂, less this stack's.", "check_against_measurements": "This method missed its check: for six elements, differences between mean shifts were 0.32 V off, where 0.25 was allowed and predicting no change gives 0.44. That supports a large change's direction, and not its size. The other quantities are unchecked. No measured shift was compared for Zr.", "limits": "There is no silicon channel, gate metal or fixed charge, and the layer was put at the interface by hand. The potentials have no explicit long-range electrostatics. PET-MAD's energies favour large dipoles more than r²SCAN's do, so it probably exaggerates differences between layers. The slab's free faces can set its gap. The melt's height is fixed by an assumed volume for each oxide, which the added thickness mostly repeats.", "note": "This is one small glass. Its step scatters from glass to glass by 0.6 to 1.2 V, depending on the layer, so only the mean of many is a prediction. A state's shares are as the DFT code divides it among the atoms, and another division would give other shares.", "zero_of_the_shifts": "The blank only adds HfO₂ to HfO₂, which should shift nothing, yet its vacuum step lies 0.26 ± 0.05 V from that of the stack with no layer, for an unknown cause. So the zero of these shifts is unsure by about that much, and those from the blank were mostly more negative than the measured ones. This layer's mean shift is negative from the blank and positive from the stack with no layer, so the calculation doesn't show which way it moves a threshold.", "threshold_shift_of_all_cells_V": {"mean": -0.186, "standard_error": 0.068, "cells": 127, "mean_from_the_stack_with_no_layer": 0.075}, "r2SCAN": {"vacuum_step_hafnia_less_silica_eV": -0.877, "slab_gap_eV": 4.155, "highest_filled_state_shares": {"Si": 0.0, "O": 0.94, "Hf": 0.05, "Mg": 0.01, "Zr": 0.0}, "lowest_empty_state_shares": {"Si": 0.03, "O": 0.37, "Hf": 0.04, "Mg": 0.02, "Zr": 0.55}, "threshold_shift_V": -0.364, "largest_force_left_eV_per_angstrom": 0.083, "dopants": {"Mg": {"effective_coordination_number": 4.65, "oxygen_bond_angstrom": 2.061, "share_of_its_oxygens_on_Si": 0.48, "share_of_its_oxygens_on_Hf": 0.71}, "Zr": {"effective_coordination_number": 4.55, "oxygen_bond_angstrom": 2.025, "share_of_its_oxygens_on_Si": 0.83, "share_of_its_oxygens_on_Hf": 0.22}}, "Si_O_Si_bridges": 37, "oxygens_on_one_Si": 22, "O_O_bonds": 0}, "structure_from_the_learned_potentials": {"cell_angstrom": [10.5, 10.5, 29.0], "elements": "Si Si O O O O Si Si O Si Si Si O O Si O O O O O Si Si Si O Si Si O O Si Si O Si O O O O O Si Si O O O O O O O O O O O Si O Si O O O Si O O O Si O O O O O O O O Si Si O O O O O Hf Hf Hf O O O Hf O O O O O Hf O Hf O Hf O O O O Hf O O Hf O Hf Hf Hf O O Hf Hf O Hf O O O O O Hf O O O O O Hf Hf Hf O Hf O Hf O O O O O O Hf O O O O O Hf O Hf Mg Zr Zr Zr O Mg O O O O Mg O O Zr O O Mg O O O", "tags": "11101110100010000010101010011111000100001110011001001010010111100110010111211111121212222121212112221222111211222212111221212112221111222222112111111111111111111111", "positions_angstrom": [[2.15, 9.456, 12.86], [8.059, 1.13, 9.387], [1.761, 5.816, 9.857], [2.651, 1.291, 7.419], [3.038, 8.289, 13.612], [8.303, 10.244, 12.409], [4.34, 6.425, 11.389], [8.625, 1.405, 6.31], [9.669, 6.782, 14.499], [2.862, 2.906, 7.35], [1.826, 6.92, 8.702], [10.411, 3.842, 6.26], [5.521, 6.46, 12.508], [6.499, 3.457, 7.583], [7.624, 4.631, 7.627], [4.256, 3.054, 6.428], [7.015, 5.874, 6.803], [8.949, 10.359, 5.887], [4.626, 4.995, 10.534], [7.37, 8.236, 5.761], [8.904, 1.237, 12.198], [3.783, 0.12, 7.456], [3.554, 3.677, 10.361], [3.461, 9.398, 6.425], [7.25, 9.028, 12.079], [7.291, 8.768, 8.968], [8.755, 1.414, 7.953], [0.63, 5.58, 12.443], [1.04, 4.895, 10.981], [8.819, 5.23, 10.462], [7.753, 2.331, 12.526], [5.614, 5.407, 13.793], [2.096, 7.242, 5.556], [6.136, 8.044, 8.077], [7.091, 1.838, 5.823], [5.054, 0.798, 14.876], [9.135, 4.276, 7.172], [0.604, 6.722, 6.044], [6.324, 7.329, 6.614], [3.176, 3.6, 8.808], [2.542, 0.242, 13.733], [10.148, 1.669, 13.252], [7.085, 2.307, 9.849], [7.843, 4.937, 9.191], [9.776, 2.42, 5.678], [7.317, 8.351, 10.563], [1.743, 8.348, 9.47], [1.421, 3.504, 6.843], [3.222, 7.095, 7.879], [7.883, 4.814, 11.714], [3.409, 7.758, 6.401], [8.639, 8.682, 8.008], [0.318, 2.665, 14.41], [4.869, 7.239, 5.892], [4.183, 7.751, 10.471], [10.0, 7.893, 5.778], [8.78, 8.806, 6.36], [2.75, 9.782, 11.372], [7.026, 10.352, 9.215], [10.16, 4.28, 10.382], [4.513, 0.773, 16.403], [9.415, 6.714, 10.717], [2.162, 3.737, 11.201], [5.224, 0.85, 7.232], [3.758, 9.966, 8.918], [3.09, 4.222, 17.77], [3.008, 6.094, 12.186], [0.204, 5.249, 5.423], [0.657, 6.54, 7.661], [3.146, 8.978, 10.048], [5.748, 2.313, 6.711], [9.218, 1.139, 10.575], [3.477, 7.544, 17.836], [6.049, 2.443, 19.925], [7.87, 2.467, 23.572], [5.794, 8.007, 15.063], [10.121, 5.403, 15.946], [4.608, 4.108, 19.358], [7.24, 5.751, 18.323], [0.538, 4.528, 17.663], [5.786, 9.439, 12.574], [2.62, 5.972, 23.565], [10.225, 7.695, 19.486], [10.311, 2.47, 23.514], [8.453, 1.007, 18.43], [7.872, 5.966, 23.567], [2.613, 9.471, 23.569], [10.265, 7.723, 21.558], [9.016, 7.719, 23.144], [0.894, 7.68, 17.856], [6.429, 9.467, 22.044], [0.53, 2.518, 19.579], [9.017, 0.716, 23.146], [0.962, 5.933, 19.876], [7.542, 4.214, 21.755], [4.213, 5.35, 14.601], [6.549, 7.69, 18.122], [3.763, 0.718, 23.145], [5.015, 0.717, 21.56], [7.544, 0.715, 21.758], [1.874, 2.567, 17.649], [5.016, 7.716, 21.558], [3.763, 7.72, 23.142], [3.766, 4.219, 23.146], [10.196, 0.556, 19.318], [8.541, 6.33, 16.735], [3.605, 5.821, 19.684], [1.18, 5.972, 22.038], [7.355, 9.594, 18.084], [6.147, 5.796, 19.976], [6.43, 5.966, 22.043], [7.543, 7.718, 21.756], [5.015, 4.218, 21.561], [10.267, 0.718, 21.559], [0.933, 9.405, 19.92], [10.312, 5.971, 23.512], [2.296, 6.002, 18.186], [7.969, 7.914, 13.068], [3.444, 2.233, 19.204], [2.293, 7.722, 21.75], [2.295, 0.722, 21.753], [6.251, 9.751, 19.864], [6.429, 2.464, 22.045], [2.371, 9.224, 17.982], [1.177, 9.472, 22.039], [8.451, 3.939, 18.397], [4.786, 0.737, 19.576], [10.307, 9.472, 23.514], [1.18, 2.47, 22.041], [2.618, 2.471, 23.57], [5.939, 4.224, 17.866], [8.909, 6.166, 19.516], [9.011, 9.206, 19.129], [5.685, 0.814, 17.581], [5.054, 9.467, 23.512], [9.017, 4.216, 23.142], [5.06, 2.467, 23.518], [5.062, 5.971, 23.518], [7.865, 9.468, 23.577], [2.294, 4.22, 21.755], [3.598, 9.661, 19.415], [10.022, 4.376, 19.446], [10.266, 4.216, 21.556], [7.734, 7.563, 15.202], [4.856, 7.562, 19.467], [4.659, 9.302, 14.234], [9.935, 7.342, 12.568], [2.377, 5.356, 13.921], [1.513, 5.914, 15.62], [7.153, 2.512, 18.277], [4.494, 2.536, 10.956], [1.222, 0.553, 17.961], [1.793, 3.323, 13.927], [0.706, 2.233, 15.912], [7.94, 4.05, 13.589], [9.685, 3.894, 14.616], [3.678, 9.873, 16.493], [6.326, 3.356, 11.276], [5.82, 3.891, 13.215], [7.012, 5.594, 14.592], [3.205, 1.893, 14.348], [0.636, 8.882, 12.693], [3.424, 1.981, 16.386], [8.012, 9.203, 16.245]]}, "structure_after_r2SCAN": {"cell_angstrom": [10.5, 10.5, 29.0], "elements": "Si Si O O O O Si Si O Si Si Si O O Si O O O O O Si Si Si O Si Si O O Si Si O Si O O O O O Si Si O O O O O O O O O O O Si O Si O O O Si O O O Si O O O O O O O O Si Si O O O O O Hf Hf Hf O O O Hf O O O O O Hf O Hf O Hf O O O O Hf O O Hf O Hf Hf Hf O O Hf Hf O Hf O O O O O Hf O O O O O Hf Hf Hf O Hf O Hf O O O O O O Hf O O O O O Hf O Hf Mg Zr Zr Zr O Mg O O O O Mg O O Zr O O Mg O O O", "tags": "11101110100010000010101010011111000100001110011001001010010111100110010111211111121212222121212112221222111211222212111221212112221111222222112111111111111111111111", "positions_angstrom": [[1.994, 9.45, 12.785], [8.046, 1.125, 9.37], [1.736, 5.804, 9.846], [2.651, 1.291, 7.419], [2.839, 8.246, 13.539], [8.226, 10.15, 12.365], [4.286, 6.363, 11.379], [8.625, 1.405, 6.31], [9.601, 6.736, 14.489], [2.862, 2.906, 7.35], [1.826, 6.92, 8.702], [10.411, 3.842, 6.26], [5.466, 6.371, 12.501], [6.499, 3.457, 7.583], [7.624, 4.631, 7.627], [4.256, 3.054, 6.428], [7.015, 5.874, 6.803], [8.949, 10.359, 5.887], [4.584, 4.941, 10.526], [7.37, 8.236, 5.761], [8.819, 1.141, 12.158], [3.783, 0.12, 7.456], [3.516, 3.634, 10.363], [3.461, 9.398, 6.425], [7.177, 8.939, 12.05], [7.291, 8.768, 8.968], [8.755, 1.414, 7.953], [0.581, 5.541, 12.43], [1.011, 4.879, 10.965], [8.784, 5.163, 10.481], [7.637, 2.202, 12.499], [5.521, 5.298, 13.772], [2.096, 7.242, 5.556], [6.136, 8.044, 8.077], [7.091, 1.838, 5.823], [4.862, 0.586, 14.774], [9.135, 4.276, 7.172], [0.604, 6.722, 6.044], [6.324, 7.329, 6.614], [3.176, 3.6, 8.808], [2.244, 0.244, 13.66], [10.055, 1.585, 13.164], [7.07, 2.311, 9.801], [7.843, 4.937, 9.191], [9.776, 2.42, 5.678], [7.291, 8.294, 10.532], [1.732, 8.352, 9.448], [1.421, 3.504, 6.843], [3.222, 7.095, 7.879], [7.84, 4.708, 11.714], [3.409, 7.758, 6.401], [8.639, 8.682, 8.008], [0.214, 2.547, 14.328], [4.869, 7.239, 5.892], [4.135, 7.696, 10.463], [10.0, 7.893, 5.778], [8.78, 8.806, 6.36], [2.734, 9.763, 11.356], [7.026, 10.352, 9.215], [10.139, 4.241, 10.371], [4.247, 0.493, 16.273], [9.355, 6.654, 10.73], [2.121, 3.706, 11.191], [5.224, 0.85, 7.232], [3.758, 9.966, 8.918], [2.822, 3.912, 17.627], [2.965, 6.018, 12.182], [0.204, 5.249, 5.423], [0.657, 6.54, 7.661], [3.14, 8.963, 10.036], [5.748, 2.313, 6.711], [9.184, 1.09, 10.555], [3.192, 7.261, 17.684], [5.751, 2.116, 19.745], [7.524, 2.119, 23.391], [5.652, 7.802, 14.947], [10.01, 5.308, 15.883], [4.329, 3.799, 19.177], [6.97, 5.437, 18.134], [0.28, 4.242, 17.521], [5.693, 9.335, 12.483], [2.274, 5.623, 23.384], [9.902, 7.35, 19.301], [9.966, 2.121, 23.333], [8.146, 0.7, 18.325], [7.526, 5.617, 23.386], [2.267, 9.122, 23.388], [9.92, 7.374, 21.377], [8.67, 7.37, 22.963], [0.569, 7.331, 17.648], [6.084, 9.118, 21.863], [0.227, 2.182, 19.42], [8.671, 0.368, 22.965], [0.656, 5.612, 19.704], [7.197, 3.865, 21.574], [4.12, 5.231, 14.574], [6.307, 7.381, 17.867], [3.418, 0.37, 22.964], [4.67, 0.368, 21.379], [7.199, 0.366, 21.577], [1.594, 2.261, 17.536], [4.67, 7.368, 21.376], [3.418, 7.371, 22.96], [3.42, 3.87, 22.965], [9.901, 0.212, 19.15], [8.4, 6.146, 16.682], [3.336, 5.517, 19.517], [0.834, 5.623, 21.857], [7.055, 9.317, 17.958], [5.856, 5.478, 19.771], [6.084, 5.617, 21.862], [7.198, 7.37, 21.575], [4.67, 3.869, 21.38], [9.921, 0.37, 21.378], [0.62, 9.042, 19.725], [9.967, 5.622, 23.33], [2.034, 5.696, 18.03], [7.865, 7.821, 13.05], [3.143, 1.92, 19.068], [1.948, 7.374, 21.569], [1.949, 0.373, 21.572], [5.89, 9.361, 19.691], [6.083, 2.116, 21.864], [2.056, 8.914, 17.767], [0.831, 9.123, 21.858], [8.175, 3.621, 18.181], [4.467, 0.424, 19.408], [9.962, 9.123, 23.333], [0.835, 2.122, 21.86], [2.273, 2.122, 23.389], [5.657, 3.916, 17.675], [8.593, 5.811, 19.391], [8.699, 8.88, 18.98], [5.414, 0.488, 17.45], [4.709, 9.118, 23.331], [8.671, 3.867, 22.961], [4.715, 2.118, 23.337], [4.716, 5.622, 23.336], [7.519, 9.119, 23.396], [1.949, 3.872, 21.574], [3.235, 9.406, 19.204], [9.718, 4.049, 19.27], [9.921, 3.868, 21.375], [7.612, 7.412, 15.17], [4.584, 7.248, 19.277], [4.546, 9.101, 14.12], [9.854, 7.3, 12.558], [2.286, 5.235, 13.892], [1.448, 5.728, 15.613], [6.862, 2.206, 18.102], [4.436, 2.465, 10.933], [0.905, 0.23, 17.773], [1.691, 3.217, 13.896], [0.497, 2.016, 15.803], [7.847, 3.912, 13.581], [9.611, 3.807, 14.533], [3.425, 9.59, 16.312], [6.262, 3.262, 11.268], [5.723, 3.784, 13.19], [6.923, 5.442, 14.575], [3.115, 1.786, 14.248], [0.495, 8.877, 12.534], [3.181, 1.703, 16.285], [7.824, 9.081, 16.138]]}, "run_times": ["melt and quench of 2 cells with the learned potential PET-MAD, 64 runs (164 atoms): 2,145 to 4,724 s each on 4 vCPUs (AMD EPYC, Intel Xeon).", "r²SCAN relaxation, 127 runs (164 atoms): 98 to 1,416 s each on 16 vCPUs (AMD EPYC, Intel Xeon).", "HSE06 single point, 4 runs (164 atoms): 370 to 740 s each on 16 vCPUs (AMD EPYC, Intel Xeon)."]}